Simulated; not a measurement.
{"defect": "a vacancy of O", "place": "5.8 Å from the electrode's outer plane at interface 2, in the amorphous SiO₂", "stack": "amorphous SiO₂ between TaN(001) electrodes with 4.0 more O per nm²", "series": ["A vacancy of O, in a stack of amorphous SiO₂ between TaN(001) electrodes with 4.0 more O per nm², by its depth"], "model": "The clean cell has 281 atoms and an area of 126 Å², with sides of 11.2 and 11.2 Å. It repeats the electrode and the oxide with no vacuum, so it's a shorted capacitor with two interfaces, whose outer planes of metal are 19.9 Å apart. The electrode is 5 atomic planes of stoichiometric rock-salt TaN(001). It has r²SCAN's lattice. The oxide has 5 O atoms beyond its formula for each interface. The learned potential PET-MAD melted the oxide and cooled it over 19 ps to its bulk's density, with springs that kept the electrode whole, the silica fully bonded and the layers from mixing. r²SCAN took the lowest of 3 such stacks, tried 28 local disturbances on it (none of the last round lowered it by over 0.06 eV), and relaxed its atoms and period. It is one model, and a real interface has many structures. A barrier comes from a straight line through the oxide's inner potentials, extended towards the metal, though in a glass they can bend. ", "method": "Plane-wave PAW DFT, with waves that fade out about a cutoff of 510 eV and end at 561, a shifted 2×2×1 k-mesh and 0.2 eV of Gaussian smearing, extrapolated to none. The meta-GGA r²SCAN and the screened hybrid HSE06 each relaxed all the atoms, and the meta-GGA LAK is a single point on r²SCAN's structures. Each functional's last run had a search for lower electronic states, and a free spin unless a note says otherwise. A hybrid gives the oxide the widest gap of these, and is the least suited to the metal. The learned potential PET-MAD relaxed 15 starts at this site. r²SCAN relaxed 4 of the resulting forms and the unrelaxed site, and then the lowest with its ions moved as for a higher and a lower charge. HSE06 began from r²SCAN's lowest, from any near rival of another charge, from the unrelaxed site, and with those moves if a level lay near the Fermi level. Before r²SCAN's lowest form was chosen, another learned potential relaxed 64 distortions of the best so far, which gave no new form to try. The lattice is the clean stack's. Every formation energy includes r²SCAN's step to a 4×4×1 mesh, which is +0.00 eV. The oxide's band edges are its bulk's in the same functional, lined up by the potential at its inner atoms. A glass's lie in the tails of its bands. The cell is neutral, so any charge on the defect comes from the electrodes, whose Fermi level sets it. Every value is for this cell's 8.0 × 10¹³ defects per cm², with no correction to a lone defect. Inside the oxide that density favours smaller charges, lowers a positive defect's levels and raises a negative one's. No value has vibrations or temperature.", "known_errors": "Against 10 measured barriers for electrons, in stacks with stoichiometric interfaces, HSE06 was 1.34 eV off on average (42% of their size), mostly too low. That failed our check, as it did no better between like cases than predicting no change. Against 8 measured barriers for electrons, in stacks with oxidised interfaces, HSE06 was 0.80 eV off on average (25% of their size), mostly too low. That failed our check, as it did no better between like cases than predicting no change. A defect's shift of the barrier had the measured sign in 9 of 9 cases in HSE06, as a median over sites, though 7 of those medians were under 0.1 eV. No formation energy or size of a shift was checked. Where this model's barriers differ from a real gate's, a defect inside the oxide can take another charge there, and its energy differs by about its charge times that. In r²SCAN, doubling the cell's area (at one k-point) lowered the formation energies of charged defects inside the oxide by 0.07 to 0.21 eV in HfO₂ (four cases, averaging 3.5% of their mean size) and by 0.4 to 0.5 eV in SiO₂ (three, 23%). It moved two in amorphous Al₂O₃ by −0.1 and +0.7 eV, the second of which had rebuilt the small cell's glass, and two at an interface by up to 0.06 eV. A harder search, from other random starts, agreed within 0.02 eV in 22 of 23 sampled cases, and lowered one O vacancy in a glass by 1.4 eV (23%). Both used only PET-MAD. Further starts from another learned potential lowered 5 of 50 cases by over 0.1 eV, by a median of 0.4 eV (19%) and up to 4.8, and the method says whether this case had those. No search annealed, so a lower form can still be missed, above all in a glass.", "notes": ["In LAK and r²SCAN the program warned that some Bader basins are unstable, as they can be in a metal, so those atoms' charges are less sure.", "In the scavenging energy for a vacancy of N, the O ended 1.8 Å from that site, in a void beside it. "], "conventions": "A formation energy exchanges atoms with O₂ molecules. Edges and peaks count from the Fermi level, and the near atoms' places from the defect, with z rising through the oxide from interface 1 to 2. The barrier runs from the Fermi level to the oxide's conduction edge, and HSE06's is for its own relaxed stack. The bands' shift fades towards a far electrode because the two are shorted. A peak is one in the density of Kohn–Sham states on the oxide's atoms near the defect, between −5 and +2.8 eV, and isn't a charge transition level. An orbital of both spins that lay wholly on those atoms would count as two states. The defect's charge state counts from the clean site, and is inferred from the count of electrons, the spin and the electrode's gain of Bader electrons, where those agree. Other charge states are given if they were found within 0.7 eV in r²SCAN, or 0.35 in HSE06. The electrode's gain is a tenth to four fifths of the charge, since the oxide's polarisation offsets part of it, and its outer layer can take part. The energy of moving this site's O atom elsewhere is the vacancy's formation energy plus that of the O in its new place, in a separate cell with r²SCAN's structure, so the two don't interact. A negative scavenging energy means that the electrode's interior would take it. An O that is added at the interface often takes another's site and pushes that one along it or into the oxide, so its energy depends on this model's structure.", "the_site_in_the_clean_stack_in_r²SCAN": [{"atom": "O257", "bonds_angstrom": ["Si 1.60", "Si 1.60"], "bader_charge": -1.68}], "formation_energy_eV": {"HSE06": 4.87, "LAK": 4.92, "r²SCAN": 5.05}, "inferred_charge_state": {"HSE06": "0", "LAK": "0", "r²SCAN": "0"}, "scavenging_energies_eV": {"between the electrode's inner atoms": {"HSE06": 4.17, "LAK": 2.76, "r²SCAN": 3.64}, "in a void beside a vacancy of N that the electrode already has": {"HSE06": 3.84, "LAK": 3.07, "r²SCAN": 3.53}}, "moving_its_O_to_the_nearer_interface_eV": {"HSE06": 1.56, "LAK": 1.08, "r²SCAN": 1.31}, "electron_barrier_of_the_clean_interface_eV": {"HSE06": 3.3, "LAK": 2.68, "r²SCAN": 2.95}, "agreement_of_the_functionals": {"formation_energy": "the same sign in all, with a spread of 0.18 eV, or 4% of its mean size"}, "relaxed_structure": {"HSE06": {"bonds_angstrom": {"Si226": {"O177": 1.61, "O156": 1.62, "O221": 1.64, "Si223": 2.34}, "Si223": {"O222": 1.6, "O261": 1.62, "O208": 1.65, "Si226": 2.34}}, "distances_across_the_vacancy_angstrom": {"Si226–Si223": {"now": 2.34, "clean": 2.98}}, "new_bonds_between_host_atoms_angstrom": {"Si223–Si226": 2.34}, "largest_move_of_a_host_atom_angstrom": {"within 5 Å": 0.45, "beyond": 0.12}, "near_atoms_angstrom": {"Si223": [0.45, 0.41, 1.15], "Si226": [0.11, 0.87, -1.12], "O208": [-0.48, -0.65, 1.99], "O156": [-0.33, -0.25, -2.21], "O222": [1.98, -0.06, 1.23], "O177": [-1.03, 2.0, -1.31], "O221": [1.62, 1.3, -1.6], "O261": [0.65, 1.88, 1.79], "O170": [-2.92, -1.22, -0.16], "O174": [0.86, -2.73, 1.4], "Si181": [-0.34, -2.26, 2.32], "O175": [-1.19, -2.7, -1.42], "O239": [1.49, -2.82, -1.09], "Si191": [3.51, -0.32, 0.89], "Si206": [-2.62, -1.97, -1.58], "Si200": [2.11, -2.97, 0.41], "Si265": [0.23, -3.1, -2.11]}}, "r²SCAN": {"bonds_angstrom": {"Si226": {"O177": 1.62, "O156": 1.62, "O221": 1.64, "Si223": 2.34}, "Si223": {"O222": 1.6, "O261": 1.62, "O208": 1.65, "Si226": 2.34}}, "distances_across_the_vacancy_angstrom": {"Si226–Si223": {"now": 2.34, "clean": 2.97}}, "new_bonds_between_host_atoms_angstrom": {"Si223–Si226": 2.34}, "largest_move_of_a_host_atom_angstrom": {"within 5 Å": 0.44, "beyond": 0.11}}}, "electrons": {"HSE06": {"oxide_edges_nearest_the_defect_in_the_clean_stack_eV": {"valence": -4.16, "conduction": 3.32}, "those_edges_as_the_layer_of_defects_shifts_them_eV": {"valence": -4.13, "conduction": 3.34}, "peaks_that_it_adds_in_that_gap": [{"eV": -3.53, "state": "filled", "states_on_the_near_atoms": 1.7, "mostly_on": ["Si226", "Si223"]}], "bader_electrons_gained_by_the_electrode": 0.0, "bader_charges": {"Si226": 2.48, "Si223": 2.57}, "their_changes_from_the_clean_stack": {"Si226": -0.86, "Si223": -0.77}, "spin_on_the_near_atoms_muB": 0.0, "shift_of_the_oxide's_bands_eV_by_distance_from_that_interface": {"4 Å": 0.02, "8 Å": 0.01, "11 Å": 0.01, "14 Å": 0.02, "16 Å": 0.01}}, "LAK": {"oxide_edges_nearest_the_defect_in_the_clean_stack_eV": {"valence": -3.53, "conduction": 2.69}, "those_edges_as_the_layer_of_defects_shifts_them_eV": {"valence": -3.51, "conduction": 2.71}, "peaks_that_it_adds_in_that_gap": [{"eV": -3.17, "state": "filled", "states_on_the_near_atoms": 1.3, "mostly_on": ["Si226", "Si223", "O208", "O221"]}], "bader_electrons_gained_by_the_electrode": 0.01, "bader_charges": {"Si226": 2.49, "Si223": 2.61}, "their_changes_from_the_clean_stack": {"Si226": -0.9, "Si223": -0.78}, "spin_on_the_near_atoms_muB": 0.0, "shift_of_the_oxide's_bands_eV_by_distance_from_that_interface": {"4 Å": 0.02, "8 Å": 0.01, "11 Å": 0.0, "14 Å": 0.01, "16 Å": 0.01}}, "r²SCAN": {"oxide_edges_nearest_the_defect_in_the_clean_stack_eV": {"valence": -3.4, "conduction": 2.97}, "those_edges_as_the_layer_of_defects_shifts_them_eV": {"valence": -3.37, "conduction": 2.99}, "peaks_that_it_adds_in_that_gap": [{"eV": -3.0, "state": "filled", "states_on_the_near_atoms": 1.5, "mostly_on": ["Si226", "Si223", "O208", "O221"]}], "bader_electrons_gained_by_the_electrode": 0.01, "bader_charges": {"Si226": 2.48, "Si223": 2.58}, "their_changes_from_the_clean_stack": {"Si226": -0.88, "Si223": -0.78}, "spin_on_the_near_atoms_muB": 0.0, "shift_of_the_oxide's_bands_eV_by_distance_from_that_interface": {"4 Å": 0.02, "8 Å": 0.01, "11 Å": 0.0, "14 Å": 0.01, "16 Å": 0.01}}}, "run_times": ["search of the defect's forms with the learned potential PET-MAD, 5 runs (280 to 282 atoms): 189 to 558 s each on 16 vCPUs (AMD EPYC, Intel Xeon).", "relaxation with r²SCAN, 23 runs (280 to 282 atoms): 135 to 1,531 s each on 16 vCPUs (AMD EPYC, Intel Xeon).", "single point with r²SCAN, 10 runs (280 to 282 atoms): 424 to 1,458 s each on 32 vCPUs (AMD EPYC).", "relaxation with r²SCAN, 7 runs (280 atoms): 845 to 2,351 s each on 32 vCPUs (AMD EPYC 9755, Intel Xeon).", "relaxations with a learned potential, and not DFT, 5 runs (280 to 282 atoms): 9 to 16 s each on one shared H100.", "single point with r²SCAN, 2 runs (280 atoms): 22 to 59 s each on one H100.", "single point with HSE06, 5 runs (280 to 282 atoms): 190 to 238 s each on one H200.", "relaxation with HSE06 (281 atoms): 74 s on one H200.", "relaxation with HSE06 (280 atoms): 73 s on one H100.", "relaxation with HSE06 (280 atoms): 2,504 s on 60 vCPUs (Intel Xeon).", "run in the DFT code that needed a larger machine (280 atoms): 3,668 s on 60 vCPUs (Intel Xeon).", "single point with HSE06, 2 runs (280 to 281 atoms): 228 to 249 s each on one H100.", "single point with LAK, 5 runs (280 to 282 atoms): 858 to 1,620 s each on 32 vCPUs (AMD EPYC, Intel Xeon).", "single point with LAK (280 atoms): 69 s on one H100.", "survey of an interstitial's places with the learned potential PET-MAD, 2 runs (282 atoms): 165 to 201 s each on 16 vCPUs (AMD EPYC).", "single point with PBEsol, 5 runs (280 to 282 atoms): 390 to 1,075 s each on 32 vCPUs (AMD EPYC)."]}